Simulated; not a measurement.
{"step": "BCl3* → BCl2* + Cl*", "face": "Mo(110)", "about": "Part of a network of reactions for the thermal atomic layer deposition of Mo on itself. The slab was cut from the crystal at rev-vdW-DF2's lattice (a = 3.149 Å), and is 6.7 Å thick, with its lowest 50% of atoms held. In rev-vdW-DF2's tests of this slab with Cl, CO and an adatom, a finer k-mesh than the energies' moved an energy of adsorption by up to 0.03 eV (1.5%), a wider cell (where the site was the same) by 0.02 eV (0.8%), and more held layers by 0.02 eV (0.9%), where the percentages are of those energies' mean size. ", "method": "Plane-wave PAW DFT in our DFT code. rev-vdW-DF2 made the structures and vibrations, from starts that learned potentials proposed, and r²SCAN+rVV10, optB88-vdW and RPBE are single points on those structures. optB88-vdW is close kin to rev-vdW-DF2, so their agreement shows little, and RPBE has no dispersion, so it binds large fragments too weakly. A star marks what is adsorbed. Each fragment is alone in its cell on a clean face, where a film that grows is crowded and rough. Energies are electronic, with no zero-point energy unless they say so. The slab is Mo64, with its lowest 32 atoms held, in a cell of 1.12 nm² by 22.5 Å, with a dipole correction. Its k-mesh is 2×2 shifted for structures and 3×3 for energies, which are extrapolated from a Gaussian smearing of 0.2 eV. Each energy had a search for lower electronic states. rev-vdW-DF2's also tested for a magnet, and the other methods have spin only where it found one. Wavenumbers are with the slab held still, so by the reduced mass the stretch of a bond to one of its atoms is too low, by up to about half where that atom is much the lighter. Reactants and products are each at their lowest found, and apart, from runs that aren't among those timed here. Free molecules and solids were relaxed in rev-vdW-DF2 too, in cells and meshes of their own, and each method has one cutoff for them and the slab. Atoms count as bonded within 1.22 times the sum of their covalent radii plus 0.1 Å, and hollows of different stacking aren't told apart.", "search": "The learned potential PET-MAD began 18 scans and 40 guesses with the bonds half made, and refined the lowest, which it also tried at 24 other places. Another learned potential climbed from 32 copies of the lowest tops. DFT tried 4 of the lowest paths, and a lower one may exist. Moves between sites and conformers are taken to be faster than the step. One calculator jumped between all these structures, which is the likely cause of any warning on its trajectory's energy.", "known_errors": ["Against 15 barriers of small molecules on Ru, Rh, Ir and NiAl, derived from measurements (three are those of functionals that match molecular beams, one of them RPBE), the mean absolute error was 0.41 eV (46% of the mean size) in rev-vdW-DF2, 0.50 (55%) in r²SCAN+rVV10, 0.35 (39%) in optB88-vdW and 0.16 (18%) in RPBE. On average rev-vdW-DF2 put the 7 from the gas 0.56 eV (77%) too low, the 5 splittings on the surface 0.29 eV (31%) too low and the 3 recombinations 0.28 eV (22%) too high. In rev-vdW-DF2, 29 differences between them of over 0.2 eV (0.87 on average) were 58% off, and 86% had the right sign. So rev-vdW-DF2 missed our pass mark (0.2 eV and 25%, with differences under 50% off and 85% right in sign). RPBE met it. Trends between faces are barely tested. No measured case had a halogen, a precursor or a large ligand, or was on Mo or a silicide.", "A random 162 steps were searched again on PET-MAD alone, about three times as hard and from another seed. In rev-vdW-DF2 its top was over 0.1 eV lower (about 14% of a typical barrier) in 24, and that much higher in 11. Only 10 of the lower ones were converged saddles that lead to the products, and those were at most 0.5 eV lower.", "As a test of the program alone, VASP made r²SCAN+rVV10 single points on the same structures for 1099 steps of smaller fragments without spin. Its barriers differed from our DFT code's by a mean 0.004 eV (0.6% of their mean size), and by at most 0.03."], "outcome": "The top is a saddle that was converged on DFT's forces, with a negative curvature along its mode. DFT relaxations from its two sides gave the structures before and after it. Those could stop at 0.05 eV/Å, so either may be a shelf and no true minimum.", "top_above_the_reactants_eV": {"rev-vdW-DF2": 0.08, "r²SCAN+rVV10": 0.08, "optB88-vdW": 0.07, "RPBE": 0.1, "range": "0.03 eV, of values near zero (0.01 eV without RPBE)"}, "top_above_the_free_molecule_eV": {"rev-vdW-DF2": -2.07, "r²SCAN+rVV10": -2.31, "optB88-vdW": -2.03, "RPBE": -0.86, "range": "1.45 eV, 80% of their mean size (0.28 eV without RPBE)", "signs": "agree"}, "reaction_energy_eV": {"rev-vdW-DF2": -0.98, "r²SCAN+rVV10": -1.07, "optB88-vdW": -0.96, "RPBE": -0.86, "range": "0.21 eV, 22% of their mean size (0.11 eV without RPBE)", "signs": "agree"}, "rates": {"about": "By transition-state theory, at kT/h over the highest in free energy of the top and the two sides, with no tunnelling, diffusion or count of equivalent paths. Where two fragments meet, a constant is per site, and is to be multiplied by both coverages. The adsorbate's atoms vibrate harmonically on a rigid slab, with imaginary modes and those under 50 cm⁻¹ raised to that, which understates the entropy of what is loosely bound.", "°C": [200, 300, 400], "forward": {"rev-vdW-DF2_zero_point_change_to_the_top_eV": -0.02, "rev-vdW-DF2_prefactor_over_the_top_at_300_°C_per_s": "8.1e+12", "log10_rate_constant_per_s": {"rev-vdW-DF2": [12.3, 12.4, 12.5], "r²SCAN+rVV10": [12.3, 12.4, 12.5], "optB88-vdW": [12.4, 12.5, 12.6], "RPBE": [12.0, 12.2, 12.3], "range": [0.4, 0.3, 0.3], "range_without_RPBE": [0.1, 0.1, 0.1]}}, "backward": {"rev-vdW-DF2_zero_point_change_to_the_top_eV": -0.01, "rev-vdW-DF2_prefactor_over_the_top_at_300_°C_per_s": "8.2e+12", "log10_rate_constant_per_s": {"rev-vdW-DF2": [1.7, 3.7, 5.1], "r²SCAN+rVV10": [0.8, 2.9, 4.4], "optB88-vdW": [2.0, 3.9, 5.2], "RPBE": [2.7, 4.5, 5.8], "range": [1.9, 1.6, 1.4], "range_without_RPBE": [1.2, 1.0, 0.8]}}, "from_the_gas": {"about": "Of an ideal gas that is trapped at every collision, and then either leaves or takes this step, on 15 sites a nm².", "collisions_per_site_and_s_at_10_Pa": [7500.0, 6800.0, 6300.0], "log10_chance_per_collision": {"rev-vdW-DF2": [0.0, 0.0, 0.0], "r²SCAN+rVV10": [0.0, 0.0, 0.0], "optB88-vdW": [0.0, 0.0, 0.0], "RPBE": [0.0, 0.0, 0.0], "range": [0.0, 0.0, 0.0], "range_without_RPBE": [0.0, 0.0, 0.0]}}}, "in_rev-vdW-DF2": {"apart": {"BCl3*": "Cl to 1 Mo (×3); B to 3 Mo", "Cl*": "Cl to 3 Mo", "BCl2*": "Cl to 2 Mo; B to 3 Mo; Cl to 1 Mo"}, "along_the_path": {"before": {"eV_against_the_top_on_the_structures_mesh": -0.07, "parting_Cl1–B2_Å": 1.89, "bonded": "Cl to 1 Mo (×3); B to 3 Mo"}, "top": {"eV_against_the_top_on_the_structures_mesh": 0.0, "parting_Cl1–B2_Å": 2.14, "bonded": "Cl to 1 Mo (×3); B to 3 Mo"}, "after": {"eV_against_the_top_on_the_structures_mesh": -0.99, "parting_Cl1–B2_Å": 3.66, "bonded": "Cl to 3 Mo; B to 4 Mo; Cl to 1 Mo (×2)"}}, "at_the_top": {"bonds_to_the_slab_Å": {"Cl1–Mo(s)": [2.52], "B2–Mo(s)": [2.28, 2.57, 2.57], "Cl3–Mo(s)": [2.58], "Cl4–Mo(s)": [2.58]}, "own_bonds_Å": {"Cl1–B2": 2.14, "B2–Cl3": 1.87, "B2–Cl4": 1.87}, "bader_charge_e": -0.97, "bader_charges_e": {"Cl1": -0.53, "B2": 0.85, "Cl3": -0.64, "Cl4": -0.64}, "work_function_eV": {"clean": 4.84, "with_it": 4.65}, "d_band_centre_of_the_bonded_atoms_when_clean_eV": -0.21, "largest_move_of_a_slab_atom_Å": 0.11, "wavenumbers_cm-1": "212i 51 65 76 167 168 189 198 238 309 592 610", "structure_Å": "Cl1 0.00 0.00 2.39; B2 1.70 -1.20 1.87; Cl3 1.40 -2.86 2.67; Cl4 3.16 -0.36 2.67; Mo(s) 0.64 -0.45 -0.01; Mo(s) 1.53 -3.04 0.10; Mo(s) 3.39 -0.42 0.10"}}, "notes": ["No barrier was sought between the gas and its adsorbed state."], "run_times": ["a search for a fragment's poses with the learned potential PET-MAD (68 atoms): 309 s on 16 vCPUs (AMD EPYC).", "a search for a step's saddles with the learned potential PET-MAD (68 atoms): 378 s on 16 vCPUs (AMD EPYC).", "rev-vdW-DF2 search for a saddle and its ends in our DFT code, with the learned potential PET-MAD choosing the steps, 2 runs (68 atoms): 459 to 874 s each on 16 vCPUs (AMD EPYC).", "rev-vdW-DF2 relaxation of a slab in our DFT code (64 atoms): 29 s on 16 vCPUs (AMD EPYC).", "rev-vdW-DF2 single point on a slab in our DFT code, with a search for lower electronic states, 3 runs (64 to 68 atoms): 19 to 367 s each on 16 vCPUs (AMD EPYC).", "r²SCAN+rVV10 single point on a slab in our DFT code, with a search for lower electronic states, 2 runs (64 to 68 atoms): 123 to 140 s each on 16 vCPUs (AMD EPYC).", "optB88-vdW single point on a slab in our DFT code, with a search for lower electronic states, 2 runs (64 to 68 atoms): 37 to 62 s each on 16 vCPUs (AMD EPYC).", "RPBE single point on a slab in our DFT code, with a search for lower electronic states, 2 runs (64 to 68 atoms): 32 to 51 s each on 16 vCPUs (AMD EPYC).", "searches for saddles and their ends with a learned potential, and not DFT (68 atoms): 17 s on one shared H100.", "rev-vdW-DF2 force constants of an adsorbate by finite differences in our DFT code (68 atoms): 383 s on 16 vCPUs (AMD EPYC)."]}